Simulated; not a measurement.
{"formula": "KFeAlH6", "space_group": "P312", "property": "elastic stiffness", "method": {"name": "r²SCAN, from the stresses under strains of about 1% with the atoms relaxed, at 0 K", "program": "dft", "known_error": "In our tests of r²SCAN on semiconductors and insulators without moments, the bulk modulus was typically 6% from the measured one (167 crystals), and the shear modulus 4%, mostly too high (57)."}, "notes": ["The constants are the independent ones, in Voigt's notation, with x along a and y in the plane of a and b.", "The first three moduli are a polycrystal's, as Hill's means of Reuss's and Voigt's bounds, and they give the sound speeds and the Debye temperature. The hydrostatic bulk modulus is a single crystal's, in the limit of zero pressure. The minimum conductivity is Cahill's estimate of what vibrations alone would carry in the same solid fully disordered, at high temperature, and isn't the crystal's.", "An elastically stable crystal can still have unstable vibrations.", "The remaining notes are on the crystal's structure and ground state.", "The gap in r²SCAN is typically 20 to 30% too narrow, by our tests."], "caution": "Some of these results are doubtful; see the notes after them.", "values": {"bulk_modulus_GPa": 48.1, "shear_modulus_GPa": 25.1, "young_modulus_GPa": 64.2, "poisson_ratio": 0.28, "elastically_stable": true, "elastic_constants_GPa": {"C11": 125, "C12": 36.1, "C13": 16.7, "C33": 68.8, "C44": 11.9, "C15": 4.3}, "density_g_per_cm3": 2.28, "hydrostatic_bulk_modulus_GPa": 45.3, "bulk_modulus_bounds_GPa": [45.3, 50.9], "shear_modulus_bounds_GPa": [19.9, 30.3], "universal_anisotropy_index": 2.7, "bulk_over_shear_modulus": 1.91, "young_moduli_along_x_y_z_GPa": [110, 110, 65.3], "linear_compressibilities_along_x_y_z_per_TPa": [4.94, 4.94, 12.1], "longitudinal_sound_speed_km_per_s": 5.99, "transverse_sound_speed_km_per_s": 3.32, "mean_sound_speed_km_per_s": 3.7, "debye_temperature_K": 505, "minimum_lattice_thermal_conductivity_W_per_m_K": 1.5}, "structure": {"cell": {"a": 4.295, "c": 5.839}, "sites": [["K", "1a", 0, 0, 0], ["Fe", "1d", "1/3", "2/3", 0.5], ["Al", "1f", "2/3", "1/3", 0.5], ["H", "6l", 0.0391, 0.3821, 0.3328]], "relaxed_in": "r²SCAN", "starting_structure": "a calculated one from the Alexandria database"}, "ground_state": {"method": "r²SCAN", "program": "dft", "energy_above_hull_meV_per_atom": 0, "magnetic_order": "none"}, "notes_on_the_results": {"notes": ["The crystal is so anisotropic that its polycrystal's shear modulus, and what follows from that, is only a rough guide."]}, "run_times": {"this_property": ["r²SCAN relaxation in a fixed cell for the elastic constants, 3 runs (9 atoms, 245 k-points): from 13 s (2 steps) to 17 s (4 steps) on 4 vCPUs, summing to 46 s.", "r²SCAN relaxation in a fixed cell for the elastic constants, 2 runs (9 atoms, 245 k-points, 5 steps): 8 to 9 s each on 16 vCPUs (AMD EPYC).", "Together these used 7.6 vCPU-minutes."]}}